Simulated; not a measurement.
{"formula": "Li4Sr3Ge2N6", "space_group": "C2/m", "property": "orbital make-up of the electronic states", "method": {"name": "r²SCAN, with Löwdin's projections of the states", "program": "our DFT code", "known_error": "In our tests on 61 crystals, our DFT code and VASP agreed within 0.05 eV on a centre and 1 point on a share nine times in ten, but another choice of orbitals often changes a share by 10 to 60% of itself, and typically moves a centre by 0.1 eV, or by 0.3 for an early metal's d and 0.7 for a metal's p."}, "notes": ["Our DFT code projects the states on free atoms' orbitals, made orthogonal by Löwdin's method, and our own script averages over energy, so counts and shares are approximate.", "A shell's centre is the mean energy of the middle 80% of its filled states, over all its element's atoms, and its marks are the means around their 10% and 90% points. Its count includes its share of the bonds, so a formally empty shell has one too.", "What a shell has below the lowest energy that is counted, as in the 2s bands of N, O and F, is left out, so its count can be short.", "Energies are from the valence-band top, and states are counted down to −12 eV, or −17 for Ge 4s. A shell may have gaps between its marks, so its centre is a mean and needn't be a level. Weight in a distant band can pull a mark far out, and the centre too.", "The shares of the highest filled and the lowest empty state are means over any states that are degenerate with them. Those within 0.3 eV can differ, since a flatter band nearby can outweigh that state.", "The rest of the states lies in shells that aren't named, such as most elements' outer s, or in no orbital, as between the atoms. At the lowest empty state it is so large that the named shells are a poor description. Most metals' empty p shells aren't projected on, so their neighbours' counts and shares take in part of that weight.", "The empty d shell of Sr is projected on for the shares, and not for the counts.", "The d shell of Sr is wide enough to take in part of the neighbours' states, so its weight in the filled states can be too high.", "The remaining notes are on the crystal's structure and ground state.", "The gap in r²SCAN is typically 20 to 30% too narrow, by our tests."], "values": {"filled_shells": {"Ge 4s": {"electrons_per_atom": 0.9, "centre_eV": -9.52, "lower_mark_eV": -15.5, "upper_mark_eV": -5.7}, "Ge 4p": {"electrons_per_atom": 1.3, "centre_eV": -3.48, "lower_mark_eV": -4.3, "upper_mark_eV": -2.2}, "N 2p": {"electrons_per_atom": 4.6, "centre_eV": -1.79, "lower_mark_eV": -4.6, "upper_mark_eV": -0.5}}, "shares_within_0.3_eV_of_the_valence_band_top_percent": {"N 2p": 92, "Sr 4d": 4, "the rest": 4}, "shares_within_0.3_eV_of_the_conduction_band_bottom_percent": {"Sr 4d": 61, "N 2p": 7, "Ge 4s": 5, "Ge 4p": 3, "the rest": 23}, "shares_of_the_highest_filled_state_percent": {"N 2p": 95, "Sr 4d": 2, "the rest": 3}, "shares_of_the_lowest_empty_state_percent": {"Sr 4d": 26, "Ge 4s": 6, "N 2p": 4, "the rest": 65}}, "structure": {"cell": {"a": 6.143, "b": 9.991, "c": 6.307, "beta": 91.36}, "sites": [["Li", "8j", 0.1371, 0.3207, 0.8811], ["Sr", "2a", 0, 0, 0], ["Sr", "4h", 0, 0.1901, 0.5], ["Ge", "4i", 0.388, 0, 0.6792], ["N", "4i", 0.3014, 0, 0.3694], ["N", "8j", 0.2039, 0.3441, 0.1982]], "relaxed_in": "r²SCAN", "starting_structure": "a measured one from the Crystallography Open Database"}, "ground_state": {"method": "r²SCAN", "program": "our DFT code", "energy_above_hull_meV_per_atom": 0, "magnetic_order": "none"}, "run_times": {"this_property": ["Our DFT code, r²SCAN single point with density of states, 2 runs (15 atoms, 100 k-points, 1,089-point k-mesh for the density of states): 22 to 23 s each on 16 vCPUs (AMD EPYC).", "Of these, the runs added for the analysis of the shells (methods run: r²SCAN) used 5.9 vCPU-minutes.", "Of these, the runs added for the analysis of the band edges (methods run: r²SCAN) used 6.1 vCPU-minutes.", "A calculation may also rest on runs that weren't added for it."]}}